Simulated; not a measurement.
{"formula": "BiAlS3", "space_group": "P2_1/c", "property": "surface energy and band edges", "of": {"face": "(0 0 1)", "termination": "Bi, with S at 0.49 Å and S at 1.22 Å beneath it as cut"}, "method": {"name": "r²SCAN+rVV10 on a slab, with HSE06 for the band edges that are marked so", "program": "dft", "known_error": "In our tests on ten faces, ionisation energies were on average 0.4 eV off in HSE06 and 0.8 in r²SCAN, and up to 1.1 and 1.7 too low (MgO), and seven faces' affinities 0.3 and 0.4 eV off on average, and up to 0.9 and 1.2; the surface energy is untested."}, "notes": ["The cut isn't flat, but goes round some atoms.", "The slab is bare and stoichiometric. A learned potential (PET-OMat) chose its cut and starting positions, from which r²SCAN+rVV10 relaxed it, with its middle held. A reconstruction may have been missed.", "The remaining notes are on the crystal's structure and ground state.", "Without spin–orbit coupling, the gap in r²SCAN+rVV10 of a compound of Pb, Bi or Po can be far wider than the real one, as it is in PbTe and Bi₂Te₃.", "With spin–orbit coupling a gap in r²SCAN+rVV10 is usually too narrow, so it needn't be nearer the real one than the gap without."], "structure": {"cell": {"a": 8.259, "b": 6.113, "c": 10.241, "beta": 113.94}, "sites": [["Bi", "4e", 0.2001, 0.2395, 0.2179], ["Al", "4e", 0.4157, 0.736, 0.9403], ["S", "4e", 0.1366, 0.6571, 0.7703], ["S", "4e", 0.3059, 0.0842, 0.9775], ["S", "4e", 0.4667, 0.5604, 0.1517]], "relaxed_in": "r²SCAN+rVV10", "starting_structure": "a calculated one from the Alexandria database", "slab": {"atoms": 60, "thickness_A": 28.1, "surface_cell": {"a": 6.11, "b": 8.26, "gamma": 90.0}}}, "values": {"surface_energy_J_per_m2": 0.39, "ionisation_energy_eV": 5.08, "electron_affinity_eV": 2.74, "ionisation_energy_hse06_eV": 5.37, "electron_affinity_hse06_eV": 2.53, "gap_at_face_eV": 2.35, "tensile_surface_stress_averaged_over_directions_N_per_m": 0.2, "outer_atoms_move_out_from_slab_middle_A": {"Bi": -0.13}}, "ground_state": {"method": "r²SCAN+rVV10", "program": "dft", "energy_above_hull_meV_per_atom": 51, "magnetic_order": "none"}, "notes_on_the_results": {"notes": ["The cut breaks 7.9 Bi–S (2.90 to 3.08 Å) bonds per nm², besides 4.0 Bi–S (3.22 Å) contacts, for the two new faces together.", "The values leave out spin–orbit coupling, which takes the crystal's gap from 2.35 to 1.88 eV, and can move both band edges.", "Another cut of this face gives 0.44 J/m²."]}, "run_times": {"this_property": ["The learned potential PET-OMat, first guess at the structure, which DFT may not use (20 atoms): 6 s on 4 vCPUs (AMD EPYC).", "The learned potential PET-OMat, screening and relaxations of candidate slabs, 3 runs (at most 128 atoms): from 48 s (1 face) to 4.1 min (15 faces) on 16 vCPUs (Intel Xeon), summing to 5.7 min.", "r²SCAN+rVV10 relaxation in a fixed cell, 8 runs (6 k-points, cell with vacuum): from 28 s (40 atoms, 7 steps) to 61 s (100 atoms, 4 steps) on 16 vCPUs (Intel Xeon), summing to 5.7 min.", "r²SCAN+rVV10 single point, 13 runs: from 6 s (20 atoms, 40 k-points) to 74 s (100 atoms, 8 k-points, cell with vacuum) on 16 vCPUs (Intel Xeon), summing to 6.5 min.", "r²SCAN+rVV10 single point, 2 runs (20 atoms): 17 s (36 k-points) and 19 s (32 k-points) on 4 vCPUs (Intel Xeon).", "r²SCAN+rVV10 single point with band energies, 4 runs (cell with vacuum): from 50 s (60 atoms, 8 k-points, bands at 14 k-points) to 5.9 min (100 atoms, 8 k-points, bands at 14 k-points) on 16 vCPUs (Intel Xeon), summing to 9.8 min.", "r²SCAN+rVV10 single point with band energies, 2 runs (20 atoms, bands at 1 k-point): 13 s (18 k-points) and 15 s (24 k-points) on 4 vCPUs (Intel Xeon).", "HSE06 single point with band energies (20 atoms, 24 k-points, bands at 6 k-points): 34 s on 16 vCPUs (Intel Xeon).", "HSE06 single point, 4 runs (cell with vacuum): from 51 s to 70 s (both of those: 40 atoms, 4 k-points) on 16 vCPUs (Intel Xeon), summing to 3.9 min.", "Together these used 8.6 vCPU-hours.", "These runs were for 4 cuts of its faces together."]}}